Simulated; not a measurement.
{"formula": "GdCd4O(BO3)3", "space_group": "Cm", "property": "relaxed structure and ground state", "method": {"name": "PBEsol", "program": "VASP 6.6.1", "in_general": "The crystal is relaxed with density functional theory in VASP, a plane-wave PAW code, using PBEsol, a GGA functional, with spin. DFT starts from a learned potential's guess (PET-MAD or PET-OMat) where that lies near the starting structure, and from the starting structure too where the guess goes far. A few collinear magnetic orders are tried wherever a moment survives, and the relaxation keeps the starting symmetry unless such an order lowers it. All this is at 0 K, for perfectly ordered crystals, without zero-point energy, spin–orbit coupling, a Hubbard U or long-range dispersion forces. VASP gives the energies, forces and stresses, and our own optimiser moves the atoms and the cell, with the stress corrected for the finite cutoff."}, "caution": "Some of these results are doubtful; see the notes after them.", "values": {"volume_Å3_per_atom": 11.89, "density_g_per_cm3": 6.2, "formation_energy_eV_per_atom": -2.05, "band_gap_eV": 2.0, "least_direct_gap_eV": 2.17, "magnetic_order": "ferromagnetic", "net_spin_moment_μB_per_formula_unit": 7.0, "largest_atomic_spin_moment_μB": 6.77}, "structure": {"cell": {"a": 7.9, "b": 15.646, "c": 3.518, "beta": 100.02}, "sites": [["Gd", "2a", 0.0024, 0, -0.0072], ["Cd", "4b", 0.1443, 0.3875, 0.3365], ["Cd", "4b", 0.2676, 0.1846, 0.6355], ["B", "2a", 0.3747, 0, 0.7081], ["B", "4b", 0.4589, 0.3035, 0.0911], ["O", "2a", 0.1997, 0, 0.5819], ["O", "2a", 0.8229, 0, 0.4206], ["O", "4b", 0.0982, 0.1428, 0.0708], ["O", "4b", 0.2973, 0.3249, 0.8968], ["O", "4b", 0.4614, 0.077, 0.7703], ["O", "4b", 0.4824, 0.2324, 0.3237]], "relaxed_in": "PBEsol", "starting_structure": "a measured one from the Crystallography Open Database", "before_relaxation": {"space_group": "Cm", "cell": {"a": 7.992, "b": 15.777, "c": 3.494, "beta": 100.22}, "sites": [["Gd", "2a", 0, 0, 0], ["Cd", "4b", 0.1487, 0.3878, 0.3389], ["Cd", "4b", 0.2664, 0.1782, 0.6449], ["B", "2a", 0.3818, 0, 0.7086], ["B", "4b", 0.4558, 0.3014, 0.0906], ["O", "2a", 0.2108, 0, 0.5966], ["O", "2a", 0.8248, 0, 0.4146], ["O", "4b", 0.094, 0.1472, 0.0786], ["O", "4b", 0.2939, 0.3209, 0.8846], ["O", "4b", 0.4627, 0.0771, 0.7616], ["O", "4b", 0.4752, 0.2303, 0.2996]]}}, "measured": ["Measured at an unlisted temperature: a = 7.992 Å, b = 15.777 Å, c = 3.494 Å and β = 100.22° (Zou et al., Journal of Materials Chemistry, 2012; COD 7208618). The relaxed volume is 1.2% smaller. In the measured cell, the relaxed fractional coordinates put every atom within 0.11 Å of its measured place."], "notes_on_the_results": {"notes": ["Relaxed GdCd₄O(BO₃)₃: space group Cm, 18 atoms in the primitive cell, 11.89 Å³ per atom, 6.20 g/cm³", "Neighbours: Gd has 6 O at 2.24 to 2.37 Å [GdO₆ octahedron, angles 75 to 104°; 2 more O at 3.17 Å]. Cd1 has 6 O at 2.24 to 2.34 Å [CdO₆ octahedron, angles 78 to 102°]. Cd2 has 7 O (5 at 2.27 to 2.38 and 2 at 2.67 to 2.81 Å) [1 more O at 2.94 Å]. B1 and B2 have 3 O at 1.37 to 1.40 Å. O1 has 1 B at 1.38 Å and 2 Gd at 2.30 and 2.37 Å. O2 has 2 Gd at 2.24 and 2.25 Å and 2 Cd at 2.24 Å. O3 has 1 B at 1.40 Å, 2 Cd at 2.29 and 2.30 Å and 1 Gd at 2.36 Å. O4 and O5 have 1 B at 1.38 Å and 3 Cd at 2.27 to 2.38 Å. O6 has 1 B at 1.37 Å and 4 Cd (2 at 2.27 to 2.30 and 2 at 2.67 to 2.81 Å). The shortest Cd–B distance is 2.73 Å, Cd–Cd 3.43 Å, Gd–Gd 3.52 Å and Gd–Cd 3.71 Å.", "Formation energy: −2.050 eV per atom, from hcp Gd (space group P6_3/mmc, antiferromagnetic in PBEsol, unlike the real metal), hcp Cd (space group P6_3/mmc), α-rhombohedral B (space group R-3m) and O₂ molecules.", "Magnetism: undecided, since the lowest states are too close to rank with confidence. One has opposed spins and no net moment, and the results here are for another, which is ferromagnetic, with a net moment of 7.00 μB per formula unit (μ₀M = 0.381 T). The moments within atomic spheres, whose radii are about 0.4 of each atom's shortest bond and so grow with it, are Gd 6.77 μB.", "No state is clearly lower than this one, of those found from seven collinear starts. On the structure relaxed from parallel spins, rougher runs with fewer k-points give the states these energies in meV per Gd, by the share of Gd–Gd pairs that are opposed: all at 3.52 Å, none at 7.90 Å and all at 8.76 Å, −5.0; all at 3.52 Å, all at 7.90 Å and half at 8.76 Å, −4.8; all at 3.52 Å, none at 7.90 Å and none at 8.76 Å, −4.6; half at 3.52 Å, all at 7.90 Å and half at 8.76 Å, −3.0; parallel, 0. With the full k-points, and relaxed only where that promised a gain, the best other state lies 4.8 meV per Gd lower. That is within these runs' error, and here parallel spins are shown. The list leaves out further states, from −1.5 up.", "Band gap (PBEsol): 2.00 eV, indirect, from the zone-boundary point k = (0, 1, 0) to Γ. Both edges belong to the majority spin. The least direct gap within one spin is 2.17 eV, at Γ. Here k is in the reciprocal axes of the conventional cell."]}, "run_times": {"this_calculation": ["VASP, PBEsol single point, 15 runs (spin-polarised): from 35 s (18 atoms, 20 k-points, light settings) to 16 min (72 atoms, 8 k-points, light settings) on 32 vCPUs, summing to 62 min.", "The learned potential PET-OMat, finite-difference Hessian to precondition DFT's relaxation (18 atoms): 14 s on 4 vCPUs (AMD EPYC).", "VASP, PBEsol relaxation (18 atoms, 24 k-points, spin-polarised, 5 steps): 6.1 min on 32 vCPUs (AMD EPYC).", "VASP, PBEsol single point with band energies (18 atoms, 120 k-points, bands at 106 k-points, spin-polarised): 6.6 min on 32 vCPUs (AMD EPYC).", "Together these used 40 vCPU-hours."]}}